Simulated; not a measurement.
{"step": "Si• + HCl → Si–Cl + H", "site": "a dangling bond on Si, backed by three O", "place": "3.6 Å into the amorphous SiO₂ from interface 2, strained Si₀.₅Ge₀.₅(001) under SiO₂", "stack": "SiO₂ on strained Si₀.₅Ge₀.₅(001)", "series": ["a molecule that passivates one dangling bond and frees an H atom (at H113, a dangling bond on Si, backed by three O) in a stack of SiO₂ on strained Si₀.₅Ge₀.₅(001), by the molecule", "the step X• + HCl → X–Cl + H (X is the site's own atom), at the dangling bonds in a stack of SiO₂ on strained Si₀.₅Ge₀.₅(001)", "X• + HCl → X–Cl + H (X is the site's own atom), at the dangling bond that H113 leaves in a stack of SiO₂ on Si(001) (model 3), and in stacks of the same bonding, by the channel's share of Ge"], "model": "The clean cell has 208 atoms and is 10.9 × 10.9 Å in the plane. It repeats 18 Å of Si₀.₅Ge₀.₅ and 12 Å of amorphous SiO₂, with no vacuum. In the plane the Si₀.₅Ge₀.₅ has r²SCAN's lattice constant of Si (a = 5.444 Å). The alloy is ordered, but its atoms that bond to the film's anions are all Si, and so are those that bear H. Its band edges are those of a 16-atom cell, which in r²SCAN lay within 0.06 eV (about 10% of the gap) of the mean of six random 64-atom ones. The film is one small, fully bonded network of about 2.2 g/cm³, which stands in for the glass. The channel's atoms with one, two and three bonds to O number 2, 5 and 2 at interface 1, and 2, 5 and 0 at interface 2. The cell has the bonds of a model of SiO₂ on Si(001). That is one of 48 networks that were annealed by switching bonds under a model of springs, with six H atoms on chosen sorts of site. The learned potential PET-MAD relaxed the lowest, and r²SCAN chose among eight for a low energy, a clean gap, a small field in the channel and a usual density. The cell was aged until 47 anneals and pushes with PET-MAD proposed nothing that r²SCAN put 0.01 eV lower. r²SCAN then relaxed its atoms and its period. A real interface has many local structures, and this is only one. The disorder of so small a cell leaves a built-in field of about 0.5 V/nm in the film, in HSE06, which shifts its levels with depth.", "method": "Plane-wave PAW DFT in our DFT code, with waves that fade out about a cutoff of 510 eV and end at 561, the one k-point (¼, ¼, ¼) and 0.01 eV of Gaussian smearing. A model of springs sketched routes for this step, with its possible partners and the sides from which they meet. A learned potential followed those, and proposed 4 routes. The meta-GGA r²SCAN took a single point at each one's top, and relaxed the ends of the lowest 3, with all atoms free in a fixed lattice. It ran a climbing-image nudged elastic band of five inner images on 2 of them, and the one with about the lowest top is given, with a preference for the named bonds and for low ends. The screened hybrid HSE06 then relaxed that route's ends and band again. The values in the double range-separated hybrid HISS and the long-range corrected hybrid LC-ωPBE are single points on HSE06's structures. The values in r²SCAN+rVV10 and the GGA RPBE are single points on r²SCAN's structures. The periodic images of each stage's fitted dipole are removed by this study's own model of layered dielectrics. Every functional's start, top and end were solved with a search for lower electronic states. This is one step at one site of one model, and another mechanism can be lower. The energies have no vibrations, tunnelling or temperature.", "known_errors": "Against 10 measured activation energies of H₂'s reaction with dangling bonds and of the H's loss, with zero-point terms, HSE06 was 0.35 eV off on average (16% of their size). That missed our marks, but beat predicting no change between like cases. The others' mean misses were: HISS 0.36 eV (17%), r²SCAN 0.39 eV (18%). At the Si and Ge of a channel, its barriers counted from H₂ in the gas were on average 0.33 eV too low (21%), and its energies to free an H atom 0.48 eV too high (18%). Some of the measured barriers count from H₂ dissolved in the oxide, which could move that first error by 0.1 eV (6%) either way. Those are all in Si, SiGe, SiC or SiO₂, and no other material's, passivant's or step's energy was checked. In 162 cases drawn at random, a wider search from another seed found a top over 0.1 eV lower in r²SCAN for 11, by up to 1.05 eV (65% of its barrier). In 124 cases, VASP's r²SCAN barrier on the same structures differed by 0.01 eV on average (0.9%). A site alone was relaxed once from the clean stack's structure, with no search for lower forms. ", "notes": ["In HSE06 and r²SCAN the program warned that an end may lie above its minimum, which would make the barrier from it too low."], "conventions": "The reaction energy is the end's less the start's. Each is this route's own local minimum, with the reactants or the products side by side, and their lowest form can lie well under it. Atoms keep their numbers in the clean stack, but for added ones and the site's own H, which follow those, and z runs across the layers. Each near atom is given in one periodic image, so a bond may cross the cell's edge. An IAO charge is an atom's charge in our DFT code's intrinsic atomic orbitals.", "bonds_in_HSE06": {"broken": ["Cl209–H210"], "formed": ["Si112–Cl209"]}, "barrier_eV": {"HSE06": 0.4, "HISS": 0.52, "LC-ωPBE": 0.66, "r²SCAN": 0.36, "r²SCAN+rVV10": 0.37, "RPBE": 0.28}, "reverse_barrier_eV": {"HSE06": 0.78, "HISS": 0.99, "LC-ωPBE": 1.09, "r²SCAN": 0.73, "r²SCAN+rVV10": 0.74, "RPBE": 0.49}, "reaction_energy_eV": {"HSE06": -0.38, "HISS": -0.47, "LC-ωPBE": -0.43, "r²SCAN": -0.37, "r²SCAN+rVV10": -0.37, "RPBE": -0.21}, "eV over the neutral dangling bond alone and HCl in the gas": {"start": {"HSE06": 0.11, "HISS": 0.08, "LC-ωPBE": 0.14, "r²SCAN": -0.09, "r²SCAN+rVV10": -0.34, "RPBE": 0.4}, "top": {"HSE06": 0.51, "HISS": 0.6, "LC-ωPBE": 0.8, "r²SCAN": 0.27, "r²SCAN+rVV10": 0.03, "RPBE": 0.68}, "end": {"HSE06": -0.27, "HISS": -0.39, "LC-ωPBE": -0.29, "r²SCAN": -0.46, "r²SCAN+rVV10": -0.72, "RPBE": 0.19}}, "eV over the neutral passivated site alone and a free H atom": {"start": {"HSE06": 0.47, "HISS": 0.54, "LC-ωPBE": 0.51, "r²SCAN": 0.34, "r²SCAN+rVV10": 0.27, "RPBE": 0.44}, "top": {"HSE06": 0.88, "HISS": 1.06, "LC-ωPBE": 1.17, "r²SCAN": 0.7, "r²SCAN+rVV10": 0.64, "RPBE": 0.72}, "end": {"HSE06": 0.1, "HISS": 0.07, "LC-ωPBE": 0.08, "r²SCAN": -0.03, "r²SCAN+rVV10": -0.1, "RPBE": 0.23}}, "reaction_energy_between_the_separated_parts_eV": {"HSE06": -0.37, "HISS": -0.46, "LC-ωPBE": -0.37, "r²SCAN": -0.43, "r²SCAN+rVV10": -0.61, "RPBE": -0.04}, "agreement_of_the_functionals": {"spread_of_the_barrier": "0.38 eV, or 95% of HSE06's barrier", "all_give_the_reaction_energy_one_sign": true}, "paths": {"HSE06": {"distance_along_it_angstrom": [0.0, 1.35, 1.62, 2.48, 3.67, 4.42, 5.46], "uncorrected_energy_eV": [0.0, 0.01, 0.06, 0.02, 0.4, -0.29, -0.38], "lengths_angstrom": {"Si112–Cl209": [3.21, 3.22, 3.14, 3.15, 2.34, 2.03, 2.03], "Cl209–H210": [1.3, 1.29, 1.29, 1.29, 1.46, 2.43, 2.84]}}, "r²SCAN": {"distance_along_it_angstrom": [0.0, 0.87, 1.83, 2.64, 3.46, 4.23, 5.2], "uncorrected_energy_eV": [0.0, 0.07, -0.05, 0.08, 0.36, -0.31, -0.37], "lengths_angstrom": {"Si112–Cl209": [3.23, 3.12, 3.3, 3.06, 2.37, 2.03, 2.03], "Cl209–H210": [1.3, 1.29, 1.3, 1.29, 1.47, 2.47, 2.83]}}}, "hydrogen's_vibrations_in_r²SCAN": {"moving_atoms_with_all_others_held": ["H210"], "harmonic_modes_per_cm": {"start": [408, 521, 2597], "top": [336, 345, 1183], "end": [197, 257, 347]}, "note": "The top's unstable mode needs atoms that are held here, so it isn't among these, and the top's zero-point term keeps a mode too many.", "zero_point_energy_to_add_eV": {"barrier": {"H": -0.103, "D": -0.073}, "reverse_barrier": {"H": 0.066, "D": 0.047}, "reaction_energy": {"H": -0.169, "D": -0.12}}}, "rates": {"about": "Estimates as (kT/h) exp(−barrier/kT), with any zero-point term above, and with no entropy or tunnelling. They are for atoms that already lie as at that end, so the supply of a reactant isn't in them. A barrier under 0.15 eV has none, nor has a path with no top between its ends, or an end that is held or that lies over a dip. The isotope ratio is from the harmonic partition functions of the modes above. An error of 0.1 eV is a factor of 18 at 125 °C, and of 6 at 400 °C.", "forward at 125 °C": {"log10_per_second": {"HSE06": 9.2, "HISS": 7.6, "LC-ωPBE": 5.9, "r²SCAN": 9.7, "r²SCAN+rVV10": 9.5, "RPBE": 10.7}, "spread_in_decades": 4.8, "rate_over_that_with_D_for_every_moving_H": 2.2}, "forward at 400 °C": {"log10_per_second": {"HSE06": 10.9, "HISS": 10.0, "LC-ωPBE": 9.0, "r²SCAN": 11.2, "r²SCAN+rVV10": 11.1, "RPBE": 11.8}, "spread_in_decades": 2.8, "rate_over_that_with_D_for_every_moving_H": 1.5}, "reverse at 125 °C": {"log10_per_second": {"HSE06": 2.2, "HISS": -0.4, "LC-ωPBE": -1.7, "r²SCAN": 2.8, "r²SCAN+rVV10": 2.7, "RPBE": 5.9}, "spread_in_decades": 7.6, "rate_over_that_with_D_for_every_moving_H": 0.7}, "reverse at 400 °C": {"log10_per_second": {"HSE06": 6.8, "HISS": 5.2, "LC-ωPBE": 4.5, "r²SCAN": 7.2, "r²SCAN+rVV10": 7.1, "RPBE": 9.0}, "spread_in_decades": 4.5, "rate_over_that_with_D_for_every_moving_H": 0.9}}, "electrons_in_HSE06": {"gap of Si₀.₅Ge₀.₅, eV": 0.74, "start": {"iao_charges": {"Cl209": -0.25, "H210": 0.22, "Si112": 1.39}, "hirshfeld_spins": {"Si112": 0.63}, "localised orbitals over the valence edge of Si₀.₅Ge₀.₅": [{"eV": -1.1, "spin": "up", "filling": 1.0, "largest_shares": {"Si112": 0.37, "O199": 0.06, "O151": 0.06}}]}, "top": {"iao_charges": {"Cl209": -0.18, "H210": 0.05, "Si112": 1.52}, "hirshfeld_spins": {"Si112": 0.3, "H210": 0.29, "Cl209": 0.21, "O151": 0.05}, "localised orbitals over the valence edge of Si₀.₅Ge₀.₅": [{"eV": -0.35, "spin": "up", "filling": 1.0, "largest_shares": {"H210": 0.3, "Si112": 0.28, "Cl209": 0.18, "O199": 0.05}}]}, "end": {"iao_charges": {"Cl209": -0.3, "H210": 0.0, "Si112": 1.69}, "hirshfeld_spins": {"H210": 0.82}, "localised orbitals over the valence edge of Si₀.₅Ge₀.₅": [{"eV": -2.87, "spin": "up", "filling": 1.0, "largest_shares": {"H210": 0.7}}]}}, "ends_in_HSE06": {"start": [{"atom": "Cl209", "bonds_angstrom": {"H210": 1.296}}, {"atom": "H210", "bonds_angstrom": {"Cl209": 1.296}}, {"atom": "Si112", "bonds_angstrom": {"O195": 1.622, "O199": 1.628, "O151": 1.646}, "bond_angles_degrees": [105.5, 109.6, 113.0]}], "end": [{"atom": "Cl209", "bonds_angstrom": {"Si112": 2.027}}, {"atom": "H210", "bonds_angstrom": {}}, {"atom": "Si112", "bonds_angstrom": {"O195": 1.603, "O199": 1.609, "O151": 1.624, "Cl209": 2.027}, "bond_angles_degrees": [107.3, 108.3, 108.6, 108.9, 110.6, 113.0]}]}, "near_atoms_in_HSE06_angstrom": {"start": {"H210": [0.96, 0.45, -0.01], "Cl209": [0.24, -0.28, 0.79], "O158": [1.86, 1.63, -1.06], "H115": [-1.45, 2.33, 0.0], "O114": [-1.92, 1.99, -0.76], "Si127": [1.35, 1.47, -2.6], "O172": [1.29, -0.09, -3.04], "O157": [-0.12, 2.08, -2.77], "Si124": [-1.6, 2.49, -2.26], "Si112": [-1.26, -2.39, 2.68], "O206": [1.58, -2.56, -2.25], "O145": [-2.6, -2.61, -1.01], "Si132": [2.85, 2.62, -0.21], "O178": [-0.25, 1.75, 3.58], "O180": [1.95, 3.44, 0.85], "O143": [2.06, -2.96, 1.94], "O163": [3.82, -0.98, 1.14], "O192": [-2.66, -0.97, -3.04], "O195": [-2.01, -3.2, 1.49], "O182": [3.83, 1.66, 0.63], "O151": [-0.14, -3.43, 3.28], "Si121": [-2.72, -3.72, 0.15], "O199": [-2.35, -1.92, 3.79], "Si130": [1.17, -4.13, 2.63], "Si129": [-3.27, -1.04, 4.79]}, "top, those over 0.1 Å from the start": {"H210": [0.0, 0.0, 0.0], "Cl209": [-0.39, -0.77, 1.18], "O195": [-2.11, -3.29, 1.53], "O199": [-2.3, -1.82, 3.73]}, "end, those over 0.1 Å from the start": {"H210": [-0.57, -0.62, -1.14], "Cl209": [-0.41, -0.83, 1.69], "O199": [-2.29, -1.85, 3.74]}}, "other_routes_in_r²SCAN": ["Its top lies 0.36 eV under the given one's, and in it Cl209–H210 doesn't change as named."], "run_times": ["r²SCAN relaxation in our DFT code (208 atoms): 57 s on 16 vCPUs (AMD EPYC).", "r²SCAN single point with a search for lower states in our DFT code, 6 runs (207 to 209 atoms): 113 to 220 s each on 16 vCPUs (AMD EPYC).", "sketches of the reaction's routes from a model of springs: 4 s on 2 vCPUs (AMD EPYC).", "searches for saddles and their ends with a learned potential, and not DFT (209 atoms): 70 s on one shared H100.", "r²SCAN single point in our DFT code, 4 runs (209 atoms): 160 to 289 s each on 16 vCPUs (AMD EPYC 9755, Intel Xeon 6975P-C).", "r²SCAN relaxation of a reaction's end in our DFT code, 8 runs (207 to 209 atoms): 82 to 969 s each on 16 vCPUs (AMD EPYC, Intel Xeon).", "r²SCAN elastic band in our DFT code, 2 runs (209 atoms): 1,921 to 2,267 s each on 32 vCPUs (AMD EPYC, AMD EPYC 9755).", "HSE06 relaxation in our DFT code (208 atoms): 292 s on 16 vCPUs (AMD EPYC).", "HSE06 single point with a search for lower states in our DFT code, 2 runs (207 to 208 atoms): 31 to 32 s each on one H200.", "HSE06 relaxation of a reaction's end in our DFT code, 2 runs (209 atoms): 20 to 23 s each on one H100.", "HSE06 elastic band in our DFT code (209 atoms): 240 s on one H100.", "HSE06 single point with a search for lower states in our DFT code, 4 runs (208 to 209 atoms): 578 to 656 s each on 32 vCPUs (AMD EPYC, Intel Xeon).", "HSE06 relaxation of a reaction's end in our DFT code (207 atoms): 20 s on one H200.", "HSE06 relaxation of a reaction's end in our DFT code (208 atoms): 321 s on 16 vCPUs (AMD EPYC).", "HISS single point with a search for lower states in our DFT code, 4 runs (208 to 209 atoms): 494 to 1,745 s each on 32 vCPUs (AMD EPYC, Intel Xeon).", "HISS single point with a search for lower states in our DFT code (208 atoms): 64 s on one H100.", "HISS single point with a search for lower states in our DFT code (207 atoms): 45 s on one H200.", "RPBE single point with a search for lower states in our DFT code, 6 runs (207 to 209 atoms): 84 to 313 s each on 16 vCPUs (AMD EPYC, Intel Xeon).", "r²SCAN+rVV10 single point with a search for lower states in our DFT code, 6 runs (207 to 209 atoms): 103 to 361 s each on 16 vCPUs (AMD EPYC, AMD EPYC 9755, Intel Xeon).", "LC-ωPBE single point with a search for lower states in our DFT code, 4 runs (208 to 209 atoms): 1,218 to 2,682 s each on 32 vCPUs (AMD EPYC, Intel Xeon).", "LC-ωPBE single point with a search for lower states in our DFT code, 2 runs (207 to 208 atoms): 62 to 71 s each on one H200.", "r²SCAN displacements of hydrogen in our DFT code, 3 runs (209 atoms): 401 to 1,200 s each on 16 vCPUs (AMD EPYC, Intel Xeon)."]}